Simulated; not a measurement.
{"formula": "Na2V3Br8", "space_group": "R-3m", "property": "electric field gradients and quadrupole couplings", "method": {"name": "r²SCAN+U+rVV10 (U = 1 eV on V)", "program": "dft", "known_error": "In our tests on 74 crystals, none a known magnet or with a U, 83 quadrupole couplings lay typically 10% from the measured ones, but small ones can be far off, and in four salts with nearly degenerate d orbitals Fe's Mössbauer splittings were mostly 1.6 to 3 times too large."}, "notes": ["The gradients are for atoms at rest. Vzz is the tensor's principal value of largest size. A coupling is the size of eQVzz/h, for the isotope's tabulated quadrupole moment Q (Stone, IAEA, INDC(NDS)-0833, 2021). A site's number counts its element's sites in the structure's order.", "The gradients are those of the magnetic state, whose order, uneven filling of the orbitals or slight distortion can give a site a gradient or an asymmetry that the structure's symmetry forbids. Where it makes a site's atoms differ, the largest is given. An NQR line leaves out the hyperfine field of that order, which would split it.", "The remaining notes are on the crystal's structure and ground state.", "In our tests on five chlorides and bromides, the gap in r²SCAN with a U was up to 1.5 eV too narrow.", "r²SCAN+U+rVV10 can choose the wrong magnetic order, or give one to a crystal that really has none."], "caution": "The crystal's structure or ground state is in some doubt; see the notes after the results.", "values": {"sites": {"Na": {"Vzz_1e21_V_per_m2": -0.54, "asymmetry": 0.06, "isotope": "23Na", "quadrupole_coupling_size_MHz": 1.35, "highest_NQR_line_MHz": 0.674}, "V": {"Vzz_1e21_V_per_m2": 0.72, "asymmetry": 0.1, "isotope": "51V", "quadrupole_coupling_size_MHz": 0.906, "highest_NQR_line_MHz": 0.194}, "Br1": {"Vzz_1e21_V_per_m2": -3.6, "asymmetry": 0.22, "Vzz_axis": "along c", "isotope": "79Br", "quadrupole_coupling_size_MHz": 26.9, "highest_NQR_line_MHz": 13.5}, "Br2": {"Vzz_1e21_V_per_m2": -14.5, "asymmetry": 0.08, "Vzz_axis": "towards a neighbouring Na", "isotope": "79Br", "quadrupole_coupling_size_MHz": 108, "highest_NQR_line_MHz": 54.1}}}, "structure": {"cell": {"a": 7.667, "c": 20.638}, "sites": [["Na", "6c", 0, 0, 0.3374], ["V", "9d", 0.5, 0, 0.5], ["Br", "6c", 0, 0, 0.0944], ["Br", "18h", 0.1618, 0.8382, 0.2393]], "relaxed_in": "r²SCAN+U+rVV10 (U = 1 eV on V)", "starting_structure": "a calculated one, made by putting other elements into a structure from the Materials Project or the Crystallography Open Database and relaxing it with the learned potential PET-OMat"}, "ground_state": {"method": "r²SCAN+U+rVV10", "program": "dft", "energy_above_hull_meV_per_atom": 31, "magnetic_order": "antiferromagnetic"}, "notes_on_the_results": {"notes": ["By Löwdin's projections, Br1's p orbital along the axis of Vzz holds 1.85 electrons, and the two across it 1.82 each on average; Br2's p orbital along the axis of Vzz holds 1.94 electrons, and the two across it 1.82 each on average. These counts move charge from anions to cations, so they compare only between sites with like neighbours, and to about 0.03 electron. In our tests an imbalance of under 0.2 electron followed the gradient poorly.", "The remaining notes are on the crystal's structure and ground state.", "In its magnetic order, a distortion strains the crystal by up to 0.2% and shifts atoms by up to 0.02 Å, which is averaged out in the structure that is given."]}, "run_times": {"this_property": ["r²SCAN+U+rVV10 single point with electric field gradients (26 atoms, 64 k-points, spin-polarised): 89 s on 16 vCPUs (Intel Xeon).", "r²SCAN+U+rVV10 single point (26 atoms, 64 k-points, spin-polarised): 93 s on 16 vCPUs (Intel Xeon).", "Together these used 49 vCPU-minutes."]}}